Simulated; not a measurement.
{"material": "amorphous SiO₂/largely crystalline HfO₂ with an oxide layer of 75% Sc and 25% Y", "family": "dipole layers between amorphous silica and largely crystalline hafnia", "design": {"dopant": "Y", "codopant": "Sc", "share": 75}, "added_cations_1e14_per_cm2": {"Sc": 5.44, "Y": 1.81}, "method": "Learned potentials made this structure. NEP89 quenched the two films, and PET-MAD relaxed them, and then, with every mass set to 25 u, melted the middle of the stack at 5000 K, held it at 3200 K for 4.5 ps, cooled it to 1400 K in 9 ps and then to 100 K, and relaxed it. r²SCAN at 500 eV (PAW, Γ point, dipole correction) then relaxed it for up to 12 steps, towards 0.12 eV/Å. Atoms tagged 0 stayed where the potentials put them, and those tagged 2 moved as one body. The undoped stacks' and crystalline oxides' values were calculated beforehand in the DFT code, with the same PAW files. A threshold shift is the vacuum step of a blank, which is the same stack with a layer of HfO₂, less this stack's.", "check_against_measurements": "This method missed its check: for six elements, differences between mean shifts were 0.32 V off, where 0.25 was allowed and predicting no change gives 0.44. That supports a large change's direction, and not its size. The other quantities are unchecked. Measured with Sc alone, in other stacks: −0.05 V for a whole film of its oxide, with fixed charge taken out (Adachi et al., ECS Transactions 11(4), 157, 2007). Measured with Y alone, in other stacks: −0.14 V for 0.1 nm of its oxide, and −0.22 V for 0.7 nm (Zheng et al., IEEE Transactions on Electron Devices, 2022).", "limits": "There is no silicon channel, gate metal or fixed charge, and the layer was put at the interface by hand. The potentials have no explicit long-range electrostatics. PET-MAD's energies favour large dipoles more than r²SCAN's do, so it probably exaggerates differences between layers. The slab's free faces can set its gap. The melt's height is fixed by an assumed volume for each oxide, which the added thickness mostly repeats.", "note": "This is one small glass. Its step scatters from glass to glass by 0.6 to 1.2 V, depending on the layer, so only the mean of many is a prediction. A state's shares are as the DFT code divides it among the atoms, and another division would give other shares.", "zero_of_the_shifts": "The blank only adds HfO₂ to HfO₂, which should shift nothing, yet its vacuum step lies 0.26 ± 0.05 V from that of the stack with no layer, for an unknown cause. So the zero of these shifts is unsure by about that much, and those from the blank were mostly more negative than the measured ones. This layer's mean shift is negative from the blank and positive from the stack with no layer, so the calculation doesn't show which way it moves a threshold.", "threshold_shift_of_all_cells_V": {"mean": -0.136, "standard_error": 0.066, "cells": 128, "mean_from_the_stack_with_no_layer": 0.129}, "r2SCAN": {"vacuum_step_hafnia_less_silica_eV": -1.822, "slab_gap_eV": 3.724, "highest_filled_state_shares": {"O": 0.95, "Si": 0.04, "Hf": 0.0, "Sc": 0.0, "Y": 0.01}, "lowest_empty_state_shares": {"O": 0.37, "Si": 0.0, "Hf": 0.51, "Sc": 0.11, "Y": 0.0}, "threshold_shift_V": 0.229, "largest_force_left_eV_per_angstrom": 0.1, "dopants": {"Sc": {"effective_coordination_number": 5.11, "oxygen_bond_angstrom": 2.09, "share_of_its_oxygens_on_Si": 0.32, "share_of_its_oxygens_on_Hf": 0.8}, "Y": {"effective_coordination_number": 4.29, "oxygen_bond_angstrom": 2.189, "share_of_its_oxygens_on_Si": 0.8, "share_of_its_oxygens_on_Hf": 0.5}}, "Si_O_Si_bridges": 40, "oxygens_on_one_Si": 16, "O_O_bonds": 0}, "structure_from_the_learned_potentials": {"cell_angstrom": [10.5, 10.5, 29.0], "elements": "O O O Si O O Si O O Si Si Si O O Si Si O Si O Si O Si Si Si O O Si O Si O O O Si Si O O Si O O Si O O Si O O O O O O O O O O Si O Si Si O O Si O O O O O O O O Si O O O O O O O Hf Hf Hf Hf Hf Hf O Hf O Hf O O O O Hf O Hf O O O Hf O O Hf O O O O O O Hf Hf O O O O Hf Hf O O O O O O O O O O Hf O O O O O Hf Hf Hf Hf O Hf O Hf O O O O O Hf Sc Sc O O O O O O O O Sc O O Sc Y O Y Sc Sc O", "tags": "10010000100000111011110111110010001010000100001011110011000110000111010121122221211111121222112222112211111121212121211121222121221122221212122111111111111111111111", "positions_angstrom": [[1.366, 9.579, 14.487], [1.394, 6.51, 7.682], [8.62, 4.161, 5.425], [10.063, 7.443, 11.299], [8.257, 10.079, 8.964], [5.277, 7.773, 5.897], [3.845, 8.242, 6.464], [9.301, 0.424, 6.863], [5.071, 8.453, 10.403], [4.896, 7.31, 9.175], [1.675, 0.043, 9.05], [8.517, 4.153, 8.553], [9.757, 8.275, 7.596], [2.667, 0.768, 8.013], [8.375, 9.993, 10.575], [9.333, 1.807, 12.378], [10.359, 1.542, 13.627], [6.628, 7.547, 6.75], [4.52, 5.964, 9.918], [3.218, 1.174, 11.171], [7.941, 1.865, 13.263], [6.328, 5.644, 13.596], [4.367, 3.67, 6.468], [5.479, 9.5, 11.572], [8.906, 8.538, 11.015], [9.499, 6.065, 11.956], [8.672, 4.729, 11.607], [0.562, 8.07, 12.403], [2.022, 5.938, 6.3], [6.277, 7.185, 8.317], [6.936, 10.162, 11.272], [3.202, 4.806, 6.333], [3.911, 0.792, 7.003], [8.727, 9.536, 7.514], [6.419, 2.42, 9.927], [3.847, 7.892, 8.068], [0.439, 8.317, 14.009], [3.892, 2.138, 6.045], [4.679, 3.568, 8.057], [0.535, 7.675, 8.403], [0.061, 2.708, 6.594], [9.501, 3.334, 11.809], [7.195, 4.681, 6.095], [7.486, 8.92, 6.683], [1.434, 8.998, 8.646], [0.747, 5.16, 5.583], [6.951, 6.5, 14.889], [3.81, 9.864, 6.222], [0.187, 7.075, 9.864], [9.292, 0.683, 11.228], [5.41, 9.223, 13.172], [2.597, 1.641, 12.576], [7.202, 4.192, 7.633], [10.064, 4.243, 6.244], [7.447, 4.7, 12.734], [4.421, 5.567, 11.501], [5.148, 2.332, 8.985], [7.341, 6.294, 6.034], [0.371, 0.977, 8.849], [1.385, 3.394, 16.145], [2.177, 0.095, 10.562], [2.702, 7.331, 5.71], [9.688, 4.899, 7.696], [8.979, 2.593, 8.669], [5.714, 4.137, 5.617], [2.977, 5.928, 12.077], [4.838, 4.055, 11.717], [8.268, 4.792, 10.033], [9.943, 1.676, 7.718], [5.542, 6.455, 12.431], [5.21, 1.019, 7.999], [3.8, 2.183, 10.046], [10.038, 0.716, 23.575], [9.32, 6.497, 16.485], [7.32, 3.541, 15.563], [1.289, 3.109, 21.559], [3.041, 4.526, 22.041], [1.288, 1.864, 23.147], [8.294, 7.108, 23.15], [5.248, 10.382, 14.812], [6.54, 4.527, 22.04], [8.342, 8.17, 19.333], [1.324, 9.752, 17.708], [8.446, 3.192, 19.446], [1.517, 7.121, 17.812], [5.31, 3.161, 15.653], [4.9, 0.063, 18.43], [8.3, 8.358, 21.568], [8.984, 1.043, 16.48], [1.29, 5.637, 21.76], [10.041, 9.772, 22.053], [1.292, 8.358, 21.567], [1.156, 8.414, 19.306], [10.178, 4.395, 19.962], [10.044, 8.404, 23.53], [3.04, 8.406, 23.523], [8.29, 1.861, 23.145], [3.038, 3.159, 23.515], [5.527, 5.042, 16.99], [6.825, 0.188, 17.756], [10.039, 3.157, 23.521], [4.789, 0.388, 21.756], [7.456, 1.587, 18.881], [6.569, 4.283, 19.826], [1.275, 4.085, 17.627], [3.039, 4.343, 19.856], [5.272, 7.176, 16.766], [3.323, 1.003, 17.58], [4.792, 5.641, 21.752], [3.939, 8.44, 17.544], [6.537, 3.158, 23.511], [4.288, 2.807, 17.476], [3.038, 9.774, 22.049], [4.689, 8.638, 19.419], [3.045, 5.964, 23.569], [8.532, 9.39, 17.71], [8.292, 0.384, 21.761], [9.994, 9.59, 19.805], [10.43, 3.61, 15.444], [2.917, 9.272, 19.97], [3.039, 0.718, 23.572], [3.879, 7.218, 15.37], [1.288, 0.386, 21.762], [4.787, 3.114, 21.557], [6.539, 9.775, 22.049], [6.627, 9.293, 19.774], [6.541, 5.964, 23.568], [1.655, 1.769, 16.262], [8.296, 3.109, 21.559], [8.292, 5.637, 21.757], [8.909, 2.367, 15.118], [4.828, 4.583, 18.924], [4.788, 1.864, 23.141], [4.793, 7.11, 23.147], [10.04, 5.962, 23.573], [10.041, 4.524, 22.045], [2.309, 1.5, 19.12], [1.292, 7.109, 23.151], [2.642, 3.926, 15.29], [6.542, 8.406, 23.521], [6.12, 1.204, 16.205], [4.791, 8.363, 21.565], [6.537, 0.718, 23.569], [1.328, 3.153, 19.498], [1.788, 0.977, 14.238], [2.297, 8.372, 16.253], [5.07, 1.814, 14.1], [10.134, 1.989, 19.119], [8.767, 4.311, 17.861], [7.201, 7.151, 17.816], [4.812, 6.611, 18.938], [3.48, 10.446, 15.663], [9.424, 8.593, 14.473], [5.183, 4.699, 14.302], [7.688, 5.294, 16.629], [6.277, 9.038, 16.092], [4.616, 0.392, 11.523], [8.257, 8.088, 15.908], [5.988, 2.389, 12.03], [9.982, 7.056, 19.402], [2.865, 5.765, 14.144], [10.44, 5.725, 17.948], [10.131, 0.361, 18.016], [1.234, 7.134, 14.821]]}, "structure_after_r2SCAN": {"cell_angstrom": [10.5, 10.5, 29.0], "elements": "O O O Si O O Si O O Si Si Si O O Si Si O Si O Si O Si Si Si O O Si O Si O O O Si Si O O Si O O Si O O Si O O O O O O O O O O Si O Si Si O O Si O O O O O O O O Si O O O O O O O Hf Hf Hf Hf Hf Hf O Hf O Hf O O O O Hf O Hf O O O Hf O O Hf O O O O O O Hf Hf O O O O Hf Hf O O O O O O O O O O Hf O O O O O Hf Hf Hf Hf O Hf O Hf O O O O O Hf Sc Sc O O O O O O O O Sc O O Sc Y O Y Sc Sc O", "tags": "10010000100000111011110111110010001010000100001011110011000110000111010121122221211111121222112222112211111121212121211121222121221122221212122111111111111111111111", "positions_angstrom": [[1.456, 9.365, 14.421], [1.394, 6.51, 7.682], [8.62, 4.161, 5.425], [10.065, 7.368, 11.249], [8.257, 10.079, 8.964], [5.277, 7.773, 5.897], [3.845, 8.242, 6.464], [9.301, 0.424, 6.863], [5.094, 8.437, 10.368], [4.896, 7.31, 9.175], [1.675, 0.043, 9.05], [8.517, 4.153, 8.553], [9.757, 8.275, 7.596], [2.667, 0.768, 8.013], [8.411, 9.931, 10.563], [9.456, 1.708, 12.328], [10.488, 1.419, 13.558], [6.628, 7.547, 6.75], [4.515, 5.945, 9.873], [3.269, 1.153, 11.146], [8.075, 1.767, 13.219], [6.362, 5.491, 13.497], [4.367, 3.67, 6.468], [5.519, 9.48, 11.512], [8.891, 8.45, 10.986], [9.552, 5.992, 11.957], [8.751, 4.643, 11.584], [0.641, 8.003, 12.266], [2.022, 5.938, 6.3], [6.277, 7.185, 8.317], [6.986, 10.146, 11.276], [3.202, 4.806, 6.333], [3.911, 0.792, 7.003], [8.727, 9.536, 7.514], [6.45, 2.383, 9.884], [3.847, 7.892, 8.068], [0.523, 8.138, 13.88], [3.892, 2.138, 6.045], [4.679, 3.568, 8.057], [0.535, 7.675, 8.403], [0.061, 2.708, 6.594], [9.596, 3.252, 11.763], [7.195, 4.681, 6.095], [7.486, 8.92, 6.683], [1.434, 8.998, 8.646], [0.747, 5.16, 5.583], [6.953, 6.336, 14.809], [3.81, 9.864, 6.222], [0.169, 7.0, 9.818], [9.389, 0.577, 11.191], [5.433, 9.105, 13.079], [2.691, 1.588, 12.579], [7.202, 4.192, 7.633], [10.064, 4.243, 6.244], [7.516, 4.562, 12.689], [4.485, 5.49, 11.434], [5.148, 2.332, 8.985], [7.341, 6.294, 6.034], [0.371, 0.977, 8.849], [1.567, 3.112, 16.026], [2.192, 0.095, 10.558], [2.702, 7.331, 5.71], [9.688, 4.899, 7.696], [8.979, 2.593, 8.669], [5.714, 4.137, 5.617], [3.052, 5.825, 12.056], [4.908, 3.978, 11.61], [8.292, 4.77, 10.038], [9.943, 1.676, 7.718], [5.644, 6.349, 12.329], [5.21, 1.019, 7.999], [3.804, 2.175, 10.022], [10.216, 0.439, 23.332], [9.389, 6.26, 16.302], [7.383, 3.377, 15.403], [1.466, 2.832, 21.316], [3.219, 4.249, 21.797], [1.466, 1.587, 22.903], [8.472, 6.831, 22.907], [5.367, 10.262, 14.697], [6.718, 4.25, 21.796], [8.512, 7.936, 19.102], [1.516, 9.495, 17.507], [8.621, 2.933, 19.203], [1.665, 6.866, 17.581], [5.336, 2.986, 15.528], [5.087, -0.167, 18.3], [8.478, 8.081, 21.324], [9.026, 0.895, 16.331], [1.468, 5.36, 21.516], [10.219, 9.496, 21.81], [1.47, 8.081, 21.323], [1.314, 8.153, 19.085], [10.336, 4.138, 19.715], [10.222, 8.128, 23.286], [3.218, 8.13, 23.28], [8.468, 1.584, 22.902], [3.216, 2.882, 23.272], [5.619, 4.804, 16.824], [7.002, -0.03, 17.57], [10.217, 2.88, 23.277], [4.967, 0.111, 21.513], [7.623, 1.305, 18.769], [6.757, 4.055, 19.568], [1.503, 3.895, 17.451], [3.179, 4.107, 19.663], [5.366, 6.946, 16.521], [3.499, 0.716, 17.481], [4.969, 5.364, 21.508], [4.098, 8.284, 17.285], [6.715, 2.881, 23.267], [4.393, 2.578, 17.402], [3.216, 9.498, 21.806], [4.865, 8.379, 19.183], [3.222, 5.687, 23.325], [8.716, 9.156, 17.468], [8.47, 0.108, 21.517], [10.173, 9.34, 19.563], [10.676, 3.479, 15.271], [3.094, 8.999, 19.729], [3.217, 0.441, 23.328], [3.906, 6.87, 15.214], [1.465, 0.109, 21.518], [4.965, 2.837, 21.313], [6.717, 9.498, 21.805], [6.809, 9.037, 19.563], [6.719, 5.687, 23.324], [1.635, 1.486, 16.236], [8.473, 2.832, 21.315], [8.47, 5.36, 21.513], [9.04, 2.293, 15.043], [4.958, 4.334, 18.744], [4.966, 1.587, 22.897], [4.971, 6.834, 22.903], [10.218, 5.686, 23.329], [10.219, 4.247, 21.801], [2.475, 1.226, 19.002], [1.469, 6.832, 22.908], [2.91, 3.474, 15.179], [6.72, 8.129, 23.277], [6.176, 1.051, 16.13], [4.969, 8.086, 21.321], [6.715, 0.441, 23.326], [1.495, 2.892, 19.277], [1.901, 0.777, 14.18], [2.409, 8.122, 16.061], [5.23, 1.655, 13.959], [10.308, 1.74, 18.865], [8.964, 3.971, 17.549], [7.301, 6.935, 17.652], [4.882, 6.376, 18.689], [3.575, 10.355, 15.475], [9.501, 8.411, 14.313], [5.23, 4.521, 14.164], [7.759, 5.08, 16.531], [6.4, 8.864, 15.922], [4.667, 0.362, 11.447], [8.337, 7.874, 15.736], [6.121, 2.351, 11.982], [10.131, 6.798, 19.154], [2.828, 5.414, 14.046], [10.584, 5.471, 17.695], [10.323, 0.134, 17.739], [1.274, 6.904, 14.648]]}, "run_times": ["melt and quench of 2 cells with the learned potential PET-MAD, 64 runs (164 atoms): 3,015 to 5,520 s each on 4 vCPUs (AMD EPYC, Intel Xeon).", "r²SCAN relaxation, 128 runs (164 atoms): 101 to 997 s each on 16 vCPUs (AMD EPYC, Intel Xeon).", "HSE06 single point, 4 runs (164 atoms): 421 to 898 s each on 16 vCPUs (AMD EPYC, Intel Xeon)."]}